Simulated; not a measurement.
{"formula": "LiFeInF6", "space_group": "P4_2nm", "property": "magnetic ground state among collinear orders", "method": {"name": "r²SCAN+U (U = 2.5 eV on Fe)", "program": "dft", "known_error": "On oxides and halides with a U in our tests, it told rightly whether a magnet has a net moment or is an antiferromagnet in 158 of 184, missed measured ordered moments by 0.3 μB on average, and gave an order to 10 of 11 that really have none. Its competing phases and elements may have used any of our builds. Put on one zero, their energies agreed within 0.13 meV per atom in nine of ten, but about one magnetic run in fifty ended in another state."}, "notes": ["The moments are spins alone, and a site's is that within a sphere whose radius is about 0.4 of its atom's shortest bond.", "A label such as F3 counts that element's sites, in the structure's order.", "In our tests on five chlorides and bromides, the gap in r²SCAN with a U was up to 1.5 eV too narrow. We have tested no fluoride, whose gap may be several eV too narrow."], "caution": "Some of these results are doubtful; see the notes after them.", "structure": {"cell": {"a": 4.762, "c": 9.668}, "sites": [["Li", "2a", 0, 0, 0], ["Fe", "2a", 0, 0, 0.3302], ["In", "2a", 0, 0, 0.6626], ["F", "4c", 0.1934, 0.1934, 0.1602], ["F", "4c", 0.2006, 0.2006, 0.498], ["F", "4c", 0.1997, 0.1997, 0.8291]], "relaxed_in": "r²SCAN+U (U = 2.5 eV on Fe)", "starting_structure": "a calculated one from the Alexandria database"}, "values": {"magnetic_order": "antiferromagnetic", "kind_of_order_is_decided_in_this_method": false, "net_moment_μB_per_formula_unit": 0.0, "site_moments_μB": {"Fe": [3.47, -3.47], "F3": [0.03, -0.03]}, "list_of_orders": [{"order": "the ground state's order (spins opposed in half of the Fe–Fe pairs at 4.76 Å and half at 5.89 Å)", "energy_meV_per_magnetic_atom": -0.3}, {"order": "spins opposed in all of the Fe–Fe pairs at 4.76 Å and half at 5.89 Å", "energy_meV_per_magnetic_atom": 0.0}, {"order": "parallel spins", "energy_meV_per_magnetic_atom": 0}, {"order": "spins opposed in none of the Fe–Fe pairs at 4.76 Å and half at 5.89 Å", "energy_meV_per_magnetic_atom": 0.1}]}, "ground_state": {"method": "r²SCAN+U", "program": "dft", "energy_above_hull_meV_per_atom": 10}, "notes_on_the_results": {"notes": ["By their coarse meshes of k-points, the list's energies can be several meV off.", "The lowest orders that were compared lie within 1 meV per magnetic atom of each other, so in this method the crystal would order only below about 10 K, if at all, unless other pairs of spins couple more strongly.", "The magnetic order is undecided, since the lowest states are too close to rank with confidence. One of them has a net moment of 4.0 μB per formula unit, and the values are for another. Spins are opposed in half of the Fe–Fe pairs at 4.76 Å and in half at 5.89 Å. The spins form (100) layers 2.4 Å apart, two up and two down.", "This is the lowest state found from eight collinear starts. The list's distances and energies, per Fe, are from rougher runs with fewer k-points, on the structure relaxed from parallel spins. With the full k-points, and relaxed only where that promised a gain, this state lies 0.3 meV per Fe below parallel spins. Relaxing this order promised next to no gain, so its structure is the one to which the parallel start relaxed. The gap depends on the order: in r²SCAN+U and on the same k-points, another state, with a net moment of 4.0 μB per formula unit, has a gap that is 0.12 eV narrower. The list leaves out further states, from +0.3 up.", "The electrons with a U may settle in several states, and this is the lowest that a search found in this cell."]}}